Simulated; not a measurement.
{"formula": "YScAl3Si2", "space_group": "Cm", "property": "relaxed structure and formation energy", "method": {"name": "r²SCAN", "program": "dft", "known_error": "On alloys and other crystals with few anions or none in our tests, it missed measured formation enthalpies by 0.05 eV per atom and volumes by 1.5% on average. Its competing phases and elements may have used any of our builds. Put on one zero, their energies agreed within 0.13 meV per atom in nine of ten, but about one magnetic run in fifty ended in another state."}, "notes": ["A learned potential took the relaxation's first steps, and DFT finished it. No distortion of lower symmetry was looked for, except any that an order of spins or orbitals brings, so the crystal may be unstable against one.", "The hull is built from a list of measured and predicted phases of these elements, in the same method. Most of those were relaxed by a learned potential and then loosely by DFT, which in a few left the potential's cell as it was.", "In our tests the cohesive energies of 22 transition metals missed by 0.4 eV per atom on average, and a compound carries its elements' errors in proportion.", "The states at the Fermi level are averaged over about 0.1 eV.", "A label such as Al1 counts that element's sites, in the structure's order.", "The formation energy is relative to hcp Y (ferromagnetic in r²SCAN, unlike the real metal; the moments lower that metal by about 40 meV per Y atom), hcp Sc (ferromagnetic in r²SCAN, unlike the real metal; the moments lower that metal by about 40 meV per Sc atom), fcc Al and diamond Si.", "Our list of phases has no other structure of this formula, so none was compared."], "values": {"formation_energy_eV_per_atom": -0.542, "energy_above_hull_meV_per_atom": 17, "cohesive_energy_eV_per_atom": 4.58, "band_gap_eV": 0.0, "states_at_fermi_level_per_eV_per_atom": 0.29, "unenhanced_sommerfeld_coefficient_mJ_per_K2_per_mol_of_atoms": 0.67, "density_g_per_cm3": 3.57, "volume_Å3_per_atom": 18.0, "magnetic_order": "none", "dimensions_of_bonding": 3, "is_polar": true, "nearest_neighbours_Å": {"Si–Si": 2.35, "Al–Si": 2.54, "Y–Si": 2.81, "Sc–Si": 2.82}, "neighbours": {"Y": "5 Si (1 at 2.81, 2 at 2.92 and 2 at 2.95 Å), 7 Al at 3.01 to 3.45 Å and 1 Sc at 3.58 Å", "Sc": "5 Si (1 at 2.82, 2 at 2.89 and 2 at 2.94 Å), 6 Al at 2.93 to 3.13 Å and 1 Y at 3.58 Å [1 more Al at 3.54 Å]", "Al1": "2 Si at 2.61 Å, 5 Al (2 at 2.73, 2 at 2.96 and 1 at 3.05 Å), 1 Sc at 3.12 Å and 3 Y at 3.14 Å", "Al2": "2 Si at 2.64 and 2.71 Å, 2 Sc at 2.93 Å, 6 Al at 2.95 to 3.05 Å and 2 Y at 3.01 Å", "Al3": "2 Si at 2.54 Å, 5 Al (2 at 2.73, 1 at 2.95 and 2 at 3.04 Å), 3 Sc (2 at 3.09 and 1 at 3.13 Å) and 1 Y at 3.22 Å", "Si1": "1 Si at 2.35 Å, 3 Al (2 at 2.54 and 1 at 2.64 Å), 3 Sc (1 at 2.82 and 2 at 2.94 Å) and 2 Y at 2.92 Å", "Si2": "1 Si at 2.35 Å, 3 Al (2 at 2.61 and 1 at 2.71 Å), 3 Y (1 at 2.81 and 2 at 2.95 Å) and 2 Sc at 2.89 Å"}, "shortest_distances_of_other_pairs_Å": {"Y–Y": 3.98, "Sc–Sc": 3.98}, "lowest_mixture_of_other_formulas": [{"formula": "YAl2Si2", "space_group": "P-3m1", "share_of_atoms": 0.306, "formation_energy_eV_per_atom": -0.414, "structure_is_from": "the Materials Project"}, {"formula": "ScAl3", "space_group": "Pm-3m", "share_of_atoms": 0.245, "formation_energy_eV_per_atom": -0.481, "structure_is_from": "the Materials Project"}, {"formula": "YAlSi", "space_group": "Cmcm", "share_of_atoms": 0.245, "formation_energy_eV_per_atom": -0.667, "structure_is_from": "the Materials Project"}, {"formula": "Sc2AlSi2", "space_group": "P4/mbm", "share_of_atoms": 0.204, "formation_energy_eV_per_atom": -0.739, "structure_is_from": "the Materials Project"}], "energy_above_that_mixture_meV_per_atom": 17}, "structure": {"cell": {"a": 9.917, "b": 3.976, "c": 6.495, "beta": 100.15}, "sites": [["Y", "2a", 0, 0, 0], ["Sc", "2a", 0.2373, 0, 0.6431], ["Al", "2a", 0.3129, 0, 0.1958], ["Al", "2a", 0.6237, 0, 0.3286], ["Al", "2a", 0.9238, 0, 0.4613], ["Si", "2a", 0.5251, 0, 0.68], ["Si", "2a", 0.7131, 0, 0.9572]], "relaxed_in": "r²SCAN", "before_relaxation": {"source": "a calculated one from the Open Quantum Materials Database", "space_group": "Cm", "cell": {"a": 9.95, "b": 3.987, "c": 6.517, "beta": 100.14}, "sites": [["Y", "2a", 0, 0, 0], ["Sc", "2a", 0.2365, 0, 0.6426], ["Al", "2a", 0.3131, 0, 0.1938], ["Al", "2a", 0.623, 0, 0.3283], ["Al", "2a", 0.9219, 0, 0.4617], ["Si", "2a", 0.5237, 0, 0.6802], ["Si", "2a", 0.7134, 0, 0.9552]]}}, "notes_on_the_results": {"notes": ["No lower state came from starting with parallel or opposed spins."]}, "run_times": {"relaxation_and_ground_state": ["The learned potential PET-MAD, first guess at the structure, which DFT may not use (7 atoms): 11 s on 4 vCPUs (AMD EPYC).", "r²SCAN single point, 5 runs (7 atoms): from 10 s (72 k-points, spin-polarised) to 18 s (288 k-points, spin-polarised, light settings) on 4 vCPUs (AMD EPYC), summing to 67 s.", "r²SCAN single point, 5 runs: from 11 s to 19 s (both of those: 14 atoms, 144 k-points, spin-polarised, light settings) on 16 vCPUs, summing to 72 s.", "r²SCAN relaxation (7 atoms, 300 k-points, 6 steps): 11 s on 16 vCPUs (AMD EPYC).", "r²SCAN single point with band energies (7 atoms, 360 k-points, bands at 432 k-points): 10 s on 16 vCPUs (AMD EPYC).", "Together these used 30 vCPU-minutes."]}}